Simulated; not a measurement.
{"formula": "ScPdBi", "space_group": "F-43m", "property": "Seebeck coefficient against doping and temperature", "of": {"carriers": "electrons"}, "method": {"name": "Boltzmann equation at a constant relaxation time, on HSE06's bands with spin–orbit coupling, as our own script fitted them to its levels and r²SCAN's", "program": "The DFT code and BoltzTraP2 26.3.1", "known_error": "In our tests on 16 doped crystals with gaps under 1 eV in r²SCAN, it missed 66 measured coefficients by 20 μV/K in the median, and nine in ten by under 70."}, "notes": ["BoltzTraP2 interpolated the bands from 178 k-points that symmetry leaves distinct, and misses further points near the edges by about 1 meV.", "In an intermetallic compound of a transition metal, HSE06 can make the gap far too wide.", "The undoped values hang on the gap, and the coefficient above all on the assumption that electrons and holes have the same relaxation time.", "Each mass is that of one parabolic band with as many electrons and the same conductivity or Seebeck coefficient. Those are of the electrons alone, and count the undoped crystal's own among them.", "While one sign of carrier conducts, the coefficient depends on how the relaxation time changes with energy, and not on its length. The second set of values has scattering in proportion to the density of states, which in doped crystals missed measurements by more, nearly always falling short, and sometimes had the wrong sign.", "Doping only moves the Fermi level in the static crystal's bands, which is crude at 10²¹ per cm³. Phonon drag and polarons are left out, and whether the crystal can be so doped or so heated isn't calculated.", "The remaining notes are on the crystal's structure and ground state.", "The ground state's two gaps alone don't show whether spin–orbit coupling has inverted the bands.", "Without spin–orbit coupling, the gap in r²SCAN of a compound of Pb, Bi or Po can be far wider than the real one, as it is in PbTe and Bi₂Te₃."], "caution": "Some of these results are doubtful; see the notes after them.", "values": {"net_doping_per_cm3": [1e+18, 1e+19, 1e+20, 1e+21], "seebeck_coefficient_microvolt_per_K": {"300 K": [-385, -414, -219, -60], "600 K": [9, -136, -280, -111], "900 K": [1, -32, -229, -148]}, "seebeck_coefficient_with_scattering_by_density_of_states_microvolt_per_K": {"300 K": [152, -366, -196, -42], "600 K": [214, 177, -191, -79], "900 K": [159, 154, 18, -104]}, "conductivity_over_relaxation_time_1e18_per_ohm_m_s": {"300 K": [0.055, 0.4, 4.1, 45], "600 K": [1.1, 1.1, 4.4, 44], "900 K": [3.9, 3.8, 5.6, 42]}, "undoped_seebeck_coefficient_microvolt_per_K": {"300 K": 99, "600 K": 25, "900 K": 4}, "undoped_seebeck_coefficient_with_scattering_by_density_of_states_microvolt_per_K": {"300 K": 391, "600 K": 216, "900 K": 159}, "undoped_conductivity_over_relaxation_time_1e18_per_ohm_m_s": {"300 K": 0.044, "600 K": 1.1, "900 K": 3.9}, "undoped_carriers_of_each_sign_per_cm3": {"300 K": 3.7e+17, "600 K": 9.3e+18, "900 K": 3.4e+19}, "fermi_level_above_the_conduction_band_bottom_eV": {"300 K": [-0.12, -0.07, 0.0, 0.15], "600 K": [-0.18, -0.15, -0.05, 0.14], "900 K": [-0.2, -0.19, -0.11, 0.12]}, "conductivity_mass_in_electron_masses": {"300 K": [0.71, 0.7, 0.68, 0.63], "600 K": [0.66, 0.66, 0.65, 0.64], "900 K": [0.66, 0.66, 0.66, 0.67]}, "seebeck_mass_in_electron_masses": {"300 K": [2.6, 2.6, 2.4, 2.1], "600 K": [2.2, 2.2, 2.2, 2.0], "900 K": [2.1, 2.1, 2.1, 2.0]}, "highest_power_factor_over_relaxation_time_1e10_W_per_m_K2_s": {"300 K": 23, "600 K": 56, "900 K": 93}, "doping_at_that_power_factor_per_cm3": {"300 K": 3e+20, "600 K": 6e+20, "900 K": 1e+21}, "seebeck_coefficient_at_that_power_factor_microvolt_per_K": {"300 K": -145, "600 K": -145, "900 K": -148}, "gap_of_these_bands_eV": 0.24}, "structure": {"cell": {"a": 6.469}, "sites": [["Sc", "4a", 0, 0, 0], ["Pd", "4c", 0.25, 0.25, 0.25], ["Bi", "4b", 0.5, 0.5, 0.5]], "relaxed_in": "r²SCAN", "starting_structure": "a calculated one from the Materials Project"}, "ground_state": {"method": "r²SCAN", "program": "dft", "energy_above_hull_meV_per_atom": 0, "magnetic_order": "none"}, "notes_on_the_results": {"notes": ["The bands are r²SCAN's, corrected by a fit to HSE06's own levels at 58 k-points. Near the edges the fit misses a point that is left out of it by about 5 meV, on average.", "The bands have a gap of 0.24 eV, against a gap of 0.17 eV in r²SCAN with spin–orbit coupling.", "Within 0.3 eV of their bottom, the conduction bands have minima at X (3 valleys) and at Γ (one valley, 0.30 eV higher). Valleys with a barrier of under 15 meV between them count as one.", "The undoped crystal's own electrons and holes change the coefficient by 10 μV/K or more up to 10¹⁸ per cm³ at 300 K, up to 10²⁰ at 600 K and up to 10²⁰ at 900 K, and the second set's often at heavier doping and lower temperature too. Those values, of which some even have their sign reversed, hang on the gap, and on giving electrons and holes the same relaxation time.", "The highest power factor is sought among the dopings of 10¹⁷ to 10²¹ per cm³ that give the coefficient the carriers' own sign, and leave the Fermi level within 0.5 eV of the gap. At 900 K it is still rising at one of those limits."]}, "run_times": {"this_property": ["r²SCAN+SOC single point with band energies, 7 runs (3 atoms, 7×7×7 k-mesh): from 8 s (bands at 6 k-points) to 17 s (bands at 83 k-points) on 4 vCPUs (AMD EPYC), summing to 76 s.", "Gaussian-process model of a hybrid's correction to the bands, 3 runs: 1 to 3 s each on 4 vCPUs (Intel Xeon), summing to 5 s.", "HSE06+SOC single point with band energies, 2 runs (3 atoms, 5×5×5 k-mesh, light settings): 42 s (bands at 28 k-points) and 46 s (bands at 20 k-points) on 16 vCPUs (AMD EPYC).", "BoltzTraP2, band interpolation and Boltzmann transport (3 atoms, 12 bands, 178 irreducible k-points): 25 s on 4 vCPUs (Intel Xeon).", "BoltzTraP2, band interpolation and search for valleys (3 atoms, 12 bands, 178 irreducible k-points): 27 s on 4 vCPUs (Intel Xeon).", "Together these used 32 vCPU-minutes."]}}